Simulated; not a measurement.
{"formula": "Cd2(SeO4)(OH)2", "space_group": "C2/c", "property": "spin–orbit splittings at the band edges", "method": {"name": "r²SCAN with spin–orbit coupling", "program": "dft", "known_error": "In our tests on 11 semiconductors with no atom heavier than tellurium, r²SCAN's split-off energies were typically 5% under the measured ones (in Carrier and Wei, arXiv:cond-mat/0403409), while its gaps are usually too narrow, and its spin splittings have had only one test against measurement (Sakano et al., arXiv:1205.3005)."}, "notes": ["The bands, and so the gap, were made self-consistent with spin–orbit coupling, with no atom moved.", "The crystal has an inversion, which with time reversal keeps every level twofold, so no band's spins are split.", "Coordinates of k are in the reciprocal axes of the conventional cell.", "The remaining notes are on the crystal's structure and ground state.", "The gap in r²SCAN is typically 20 to 30% too narrow, by our tests."], "values": {"r²SCAN_gap_without_the_coupling_eV": 2.68, "r²SCAN_gap_with_the_coupling_eV": 2.67, "valence_top_at": "near k = (0.92, 0, −0.5)", "conduction_bottom_at": "Γ", "valence_spin_splitting_meV": 0, "valence_spin_splitting_coefficient_α_eV_Å": 0, "conduction_spin_splitting_meV": 0, "conduction_spin_splitting_coefficient_α_eV_Å": 0}, "structure": {"cell": {"a": 12.019, "b": 7.857, "c": 6.476, "beta": 115.96}, "sites": [["Cd", "8f", 0.2465, 0.097, 0.1796], ["H", "8f", 0.0964, 0.1405, 0.6985], ["Se", "4e", 0, 0.3123, 0.25], ["O", "8f", 0.0448, 0.1942, 0.0909], ["O", "8f", 0.1165, 0.4342, 0.4206], ["O", "8f", 0.185, 0.1353, 0.7951]], "relaxed_in": "r²SCAN", "starting_structure": "a guess, made by putting other elements into another crystal's structure, and relaxing or resizing it with learned potentials"}, "ground_state": {"method": "r²SCAN", "program": "dft", "energy_above_hull_meV_per_atom": 0, "magnetic_order": "none"}, "notes_on_the_results": {"notes": ["Without the coupling, neither edge is a threefold level that lies clear of the other bands, so no split-off energy is given."]}, "run_times": {"this_property": ["r²SCAN+SOC single point with band energies (22 atoms, 36 k-points, with a search for the band edges over many further k-points): 18 s on 16 vCPUs (Intel Xeon)."]}}